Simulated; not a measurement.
{"formula": "MgVIr2", "space_group": "P4/mmm", "property": "electric field gradients and quadrupole couplings", "method": {"name": "r²SCAN", "program": "dft", "known_error": "These runs use the DFT code's usual PAW data, as the ground state did."}, "notes": ["The gradients are for atoms at rest. Vzz is the tensor's principal value of largest size. A coupling is the size of eQVzz/h, for the isotope's tabulated quadrupole moment Q (Stone, IAEA, INDC(NDS)-0833, 2021).", "Spin–orbit coupling is left out, which can move the gradients at and beside Ir. In our tests it moved some heavy elements' by next to nothing, and Bi's in Bi₂Se₃ by over half.", "The gradients are those of the magnetic state, whose order, uneven filling of the orbitals or slight distortion can give a site a gradient or an asymmetry that the structure's symmetry forbids. Where it makes a site's atoms differ, the largest is given. An NQR line leaves out the hyperfine field of that order, which would split it.", "The remaining notes are on the crystal's structure and ground state.", "r²SCAN can give a metal moments that are too large, or that the real one lacks, and can choose the wrong order."], "caution": "Some of these results are doubtful; see the notes after them.", "structure": {"cell": {"a": 2.892, "c": 6.887}, "sites": [["Mg", "1a", 0, 0, 0], ["V", "1b", 0, 0, 0.5], ["Ir", "2h", 0.5, 0.5, 0.2702]], "relaxed_in": "r²SCAN", "starting_structure": "a calculated one from the Alexandria database"}, "values": {"sites": {"Mg": {"Vzz_1e21_V_per_m2": -0.26, "asymmetry": 0.0, "isotope": "25Mg", "quadrupole_coupling_size_MHz": 1.23, "highest_NQR_line_MHz": 0.369}, "V": {"Vzz_1e21_V_per_m2": 0.05, "asymmetry": 0.0, "isotope": "51V", "quadrupole_coupling_size_MHz": 0.06, "highest_NQR_line_MHz": 0.013}, "Ir": {"Vzz_1e21_V_per_m2": 19.4, "asymmetry": 0.0, "Vzz_axis": "along c", "isotope": "191Ir", "quadrupole_coupling_size_MHz": 383, "highest_NQR_line_MHz": 191}}}, "ground_state": {"method": "r²SCAN", "program": "dft", "energy_above_hull_meV_per_atom": 8, "magnetic_order": "ferromagnetic", "kind_of_order_is_decided_in_this_method": false}, "notes_on_the_results": {"notes": ["By Löwdin's projections in the DFT code, Ir's d orbitals hold 8.18 electrons, and dxy + dx²−y² − (dxz + dyz)/2 − dz² is −0.13, with z along the axis of Vzz. These counts move charge from anions to cations, so they compare only between sites with like neighbours, and to about 0.03 electron. A positive imbalance makes Vzz more positive, but uneven p orbitals, which aren't counted, often outweigh it.", "The gradient at Ir is less sure than the known error says.", "At Mg and V, a coarser mesh of k-points may change the gradient by up to a quarter, or by 0.04 × 10²¹ V/m² where it is small.", "The remaining notes are on the crystal's structure and ground state.", "Learned potentials relaxed some other structures of this formula and put them higher, and DFT didn't calculate them, so one may still be lower.", "The magnetic order is undecided, since the lowest states are too close to rank with confidence."]}, "run_times": {"this_property": ["r²SCAN single point with electric field gradients (4 atoms, 17,248 k-points, spin-polarised): 56 s on 16 vCPUs (Intel Xeon).", "r²SCAN single point with electric field gradients on a coarser k-mesh as a check (4 atoms, 7,056 k-points, spin-polarised): 64 s on 4 vCPUs (Intel Xeon).", "r²SCAN single point (4 atoms, 3,888 k-points, spin-polarised): 76 s on 4 vCPUs (AMD EPYC).", "Together these used 24 vCPU-minutes."]}}